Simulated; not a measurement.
{"formula": "Ag2ZnGeSe4", "space_group": "I-4", "property": "point defect", "of": {"defect": "Zn vacancy"}, "method": {"name": "HSE06 supercell at one k-point, with the atoms held where r²SCAN left them after a search in PBEsol, and corrected for its size", "program": "VASP 6.6.1, with our DFT code for the band gap and the permittivities, and pydefect 0.10.1 for the correction", "known_error": "This sort of defect wasn't checked systematically, but donors' levels deeper than 0.1 eV were 0.3 eV from measured ones on average, and anion vacancies' 0.5 eV."}, "notes": ["Charges from +2 to −2 were calculated, in a supercell of 48 atoms whose images lie 11.0 Å apart. There, at one mean-value k-point, away from Γ, VASP relaxed 23 defect structures with PBEsol, and then, with r²SCAN, the best at each charge that the defect held. A relaxation stops, often at its first step in the second functional, once it is predicted to gain under 4 meV more in the first or 8 meV in the second, and that gain is counted. One that runs out of steps may have up to 50 meV left. The size correction (after Kumagai and Oba) uses a static permittivity of 11.1 to 11.2 by axis.", "The remaining notes are on the crystal's structure and ground state.", "r²SCAN puts Cu's and Ag's filled d levels too high, so such a compound's gap is typically 0.6 to 1.1 eV too narrow, and can close."], "caution": "Some of these results are doubtful; see the notes after them.", "values": {"host_band_gap_eV": 1.26, "stable_charges": [0, -1, -2], "transition_levels": [{"charges": "0/-1", "above_valence_band_eV": 0.34, "below_conduction_band_eV": 0.92}, {"charges": "-1/-2", "above_valence_band_eV": 0.49, "below_conduction_band_eV": 0.77}]}, "structure": {"cell": {"a": 6.005, "c": 11.012}, "sites": [["Ag", "2a", 0, 0, 0], ["Ag", "2c", 0, 0.5, 0.25], ["Zn", "2b", 0, 0, 0.5], ["Ge", "2d", 0, 0.5, 0.75], ["Se", "8g", 0.2171, 0.2576, 0.6261]], "relaxed_in": "r²SCAN", "starting_structure": "a guess, made by putting other elements into another crystal's structure, and relaxing or resizing it with learned potentials"}, "ground_state": {"method": "r²SCAN", "program": "our DFT code", "energy_above_hull_meV_per_atom": 0, "magnetic_order": "none"}, "notes_on_the_results": {"notes": ["VASP then ran HSE06 on five of the defect's structures and on the perfect cell, with the atoms held. Those are the states that were stable in r²SCAN or might become so, and the hybrid hasn't tested any other charge. The valence-band top is the perfect cell's highest level, moved by r²SCAN's step from its k-point to the true top, and the gap of 1.3 eV is HSE06's by our DFT code.", "As the Fermi level rises through the gap, the defect's charge goes from 0 to −1, then −2. (0/−1) lies 0.34 eV above the valence-band top and 0.92 eV below the conduction-band bottom. (−1/−2) lies 0.49 eV above the valence-band top and 0.77 eV below the conduction-band bottom. No positive state was found to be stable in the gap (though the crossing (+1/0) lies only 0.04 eV inside the valence band).", "Counting from the valence-band top, the study from r²SCAN's energies, in the same gap, has (0/−2) at 0.31 eV.", "At a charge of −2, its 4 nearest Se (at first 2.45 Å away) move about 0.2 Å inwards. At a charge of −1, with one unpaired electron and 33% of the atoms' spin on two Se, its 4 nearest Se (at first 2.45 Å away) move about 0.2 Å inwards. At a charge of 0, its 4 nearest Se (at first 2.45 Å away) move by 0.1 to 0.6 Å inwards, and two Se have formed a bond of 2.41 Å.", "At a charge of +1 and 0 at least one starting structure didn't settle, or rearranged the whole cell, and is left out. At a charge of 0 or above, the vacancy's holes can bond the anions around it in many ways. So further starting structures brought those anions together, or moved one towards the empty site. The most promising new structures, if any, were also relaxed in r²SCAN, and count where it finds them clearly lower. A still lower one isn't ruled out.", "The charge −1 is stable by only 0.07 eV, which is within this method's error, so it may not be stable at all."]}, "run_times": {"this_property": ["Our DFT code, r²SCAN single point (8 atoms, 4×4×4 k-mesh): 9 s on 4 vCPUs (AMD EPYC).", "Our DFT code, HSE06 single point with band energies (8 atoms, 75 k-points, bands at 2 k-points): 84 s on 16 vCPUs (AMD EPYC).", "Our DFT code, r²SCAN single point with band energies (8 atoms, 5×5×5 k-mesh, bands at 4 k-points): 14 s on 4 vCPUs (AMD EPYC).", "Our DFT code, r²SCAN DFPT Γ-point phonons, permittivity and Born charges with their ground state (8 atoms, 200 k-points, further k-points of its own for the field's response): 1.9 min on 16 vCPUs (AMD EPYC).", "pydefect, finite-size charge corrections, 27 runs: 2 to 3 s each on 4 vCPUs, summing to 57 s.", "Its runs, timed or not, include those on the perfect crystal, and the semilocal search for the defect's structures."]}}